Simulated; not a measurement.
{"formula": "AuCl", "space_group": "P4_2/ncm", "property": "effective masses", "method": {"name": "r²SCAN+rVV10 without spin–orbit coupling or phonons, as the bare bands' conductivity masses, averaged over each edge's carriers at 300 K", "program": "The DFT code and BoltzTraP2 26.3.1", "known_error": "In our tests against HSE06 with spin–orbit coupling, r²SCAN's mean masses were 8% off for the electrons of 12 semiconductors and 13% off for the holes of nine, which were mostly too light."}, "notes": ["A carrier's mass is the harmonic mean over directions.", "The distance to the next band is the least at one k-point, among the states within 0.1 eV of the edge.", "Spin–orbit coupling on its heavy atoms can change the masses markedly.", "Spin–orbit coupling splits a degenerate valence top, and can make the holes' density-of-states mass lighter.", "Coordinates of k are in the reciprocal axes of the conventional cell.", "The remaining notes are on the crystal's structure and ground state.", "In our tests on compounds of Rh, Ir, Pd, Pt or Au with oxygen or a halogen, the gap in r²SCAN+rVV10 was typically 30 to 50% narrower than HSE06's, which may itself be too wide."], "values": {"electron_mass_mₑ": 1.1, "electron_masses_by_direction_mₑ": {"in the ab plane": 0.96, "along c": 1.4}, "electron_density_of_states_mass_mₑ": 1.5, "effective_density_of_conduction_states_at_300_K_per_cm3": 4.5e+19, "conduction_bottom_at": "near k = (0, 0, 0.15)", "distance_to_the_next_conduction_band_eV": 0.39, "hole_mass_mₑ": 0.8, "hole_masses_by_direction_mₑ": {"in the ab plane": 0.54, "along c": 12}, "hole_density_of_states_mass_mₑ": 1.9, "effective_density_of_valence_states_at_300_K_per_cm3": 6.8e+19, "valence_top_at": "near k = (0, 0, 0.15)", "distance_to_the_next_valence_band_eV": 0.0}, "structure": {"origin_choice": 2, "cell": {"a": 4.225, "c": 10.873}, "sites": [["Au", "4c", 0, 0, 0.5], ["Cl", "4e", 0.25, 0.25, 0.1649]], "relaxed_in": "r²SCAN+rVV10", "starting_structure": "a calculated one from the Alexandria database"}, "ground_state": {"method": "r²SCAN+rVV10", "program": "dft", "energy_above_hull_meV_per_atom": 18, "magnetic_order": "none"}, "notes_on_the_results": {"notes": ["Two bands meet at the valence top, to within 5 meV.", "The remaining notes are on the crystal's structure and ground state.", "Another structure of this formula, one from the Materials Project in space group I4_1/amd, lies 9 meV per atom below the crystal."]}, "run_times": {"this_property": ["r²SCAN+rVV10 single point with band energies, 2 runs (8 atoms, 64 k-points): 7 s (bands at 1 k-point) and 11 s (bands at 40 k-points) on 4 vCPUs (Intel Xeon).", "r²SCAN+rVV10 single point with band energies, 5 runs (8 atoms, 64 k-points): from 5 s (bands at 249 k-points) to 16 s (bands at 245 k-points) on 16 vCPUs, summing to 51 s.", "BoltzTraP2, band interpolation and Boltzmann transport (8 atoms, 4 bands, 666 irreducible k-points): 16 s on 4 vCPUs (AMD EPYC).", "Together these used 16 vCPU-minutes."]}}